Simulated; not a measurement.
{"formula": "Ca2YScS4", "space_group": "P2/m", "property": "electric field gradients and quadrupole couplings", "method": {"name": "r²SCAN", "program": "dft", "known_error": "In our tests on 74 crystals, 83 quadrupole couplings of various elements lay typically 10% from the measured ones, and within 25% four times in five, though small ones can be far off."}, "notes": ["The gradients are for atoms at rest. Vzz is the tensor's principal value of largest size. A coupling is the size of eQVzz/h, for the isotope's tabulated quadrupole moment Q (Stone, IAEA, INDC(NDS)-0833, 2021). A site's number counts its element's sites in the structure's order."], "caution": "Some of these results are doubtful; see the notes after them.", "values": {"sites": {"Ca1": {"Vzz_1e21_V_per_m2": -0.31, "asymmetry": 0.35, "isotope": "43Ca", "quadrupole_coupling_size_MHz": 0.305, "highest_NQR_line_MHz": 0.065}, "Ca2": {"Vzz_1e21_V_per_m2": -0.41, "asymmetry": 0.5, "isotope": "43Ca", "quadrupole_coupling_size_MHz": 0.406, "highest_NQR_line_MHz": 0.085}, "Y": {"Vzz_1e21_V_per_m2": -0.4, "asymmetry": 0.06}, "Sc": {"Vzz_1e21_V_per_m2": -0.24, "asymmetry": 0.04, "Vzz_axis": "at 41° to its shortest bond (to S)", "isotope": "45Sc", "quadrupole_coupling_size_MHz": 1.26, "highest_NQR_line_MHz": 0.271}, "S1": {"Vzz_1e21_V_per_m2": 1.24, "asymmetry": 0.02, "isotope": "33S", "quadrupole_coupling_size_MHz": 2.08, "highest_NQR_line_MHz": 1.04}, "S2": {"Vzz_1e21_V_per_m2": -1.33, "asymmetry": 0.11, "isotope": "33S", "quadrupole_coupling_size_MHz": 2.23, "highest_NQR_line_MHz": 1.12}}}, "structure": {"cell": {"a": 6.706, "b": 3.878, "c": 6.827, "beta": 109.13}, "sites": [["Ca", "1a", 0, 0, 0], ["Ca", "1e", 0.5, 0.5, 0], ["Y", "1f", 0, 0.5, 0.5], ["Sc", "1g", 0.5, 0, 0.5], ["S", "2m", 0.2543, 0, 0.7411], ["S", "2n", 0.2616, 0.5, 0.264]], "relaxed_in": "r²SCAN", "starting_structure": "a calculated one from the Alexandria database"}, "ground_state": {"method": "r²SCAN", "program": "dft", "energy_above_hull_meV_per_atom": 42, "magnetic_order": "none"}, "notes_on_the_results": {"notes": ["At Sc, a coarser mesh of k-points changes the gradient by 14%.", "At Ca1, Ca2, Y, S1 and S2, a coarser mesh of k-points may change the gradient by up to a quarter, or by 0.04 × 10²¹ V/m² where it is small."]}, "run_times": {"this_property": ["r²SCAN single point with electric field gradients, 2 runs (8 atoms): 12 s (1,040 k-points) and 18 s (2,420 k-points) on 16 vCPUs (AMD EPYC)."]}}